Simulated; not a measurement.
{"step": "SiBr3Cl* → SiBr2Cl* + Br*", "face": "HfSi(210)", "about": "Part of a network of reactions for the thermal atomic layer deposition of HfSi on itself. The slab was cut from the crystal at rev-vdW-DF2's lattice (a = 6.878, b = 3.778, c = 5.234 Å), and is 6.0 Å thick, with its lowest 42% of atoms held and Si outermost. In rev-vdW-DF2 it had the lowest surface energy of 39 endings of 9 low-index faces that aren't polar, each in its smallest cell, at chemical potentials midway between those of the film's equilibria with its two neighbouring solids. In rev-vdW-DF2's tests of this slab with Cl, CO and an adatom, a finer k-mesh than the energies' moved an energy of adsorption by up to 0.004 eV (0.2%), a wider cell (where the site was the same) by 0.009 eV (0.5%), and more held layers by 0.07 eV (4.1%), where the percentages are of those energies' mean size.", "method": "Plane-wave PAW DFT in our DFT code. rev-vdW-DF2 made the structures and vibrations, from starts that learned potentials proposed, and r²SCAN+rVV10, optB88-vdW and RPBE are single points on those structures. optB88-vdW is close kin to rev-vdW-DF2, so their agreement shows little, and RPBE has no dispersion, so it binds large fragments too weakly. A star marks what is adsorbed. Each fragment is alone in its cell on a clean face, where a film that grows is crowded and rough. Energies are electronic, with no zero-point energy unless they say so. The slab is Hf24Si24, with its lowest 20 atoms held, in a cell of 1.07 nm² by 25 Å, with a dipole correction. Its k-mesh is 2×2 shifted for structures and 3×3 for energies, which are extrapolated from a Gaussian smearing of 0.2 eV. Each energy had a search for lower electronic states. rev-vdW-DF2's also tested for a magnet, and the other methods have spin only where it found one. Wavenumbers are with the slab held still, so by the reduced mass the stretch of a bond to one of its atoms is too low, by up to about half where that atom is much the lighter. Reactants and products are each at their lowest found, and apart, from runs that aren't among those timed here. For a metal complex that any cycle doses, a whole silane, H2, O2, O3 and N2O, that is only among the forms in which it lands from the gas. Free molecules and solids were relaxed in rev-vdW-DF2 too, in cells and meshes of their own, and each method has one cutoff for them and the slab. Atoms count as bonded within 1.22 times the sum of their covalent radii plus 0.1 Å, and hollows of different stacking aren't told apart.", "search": "The learned potential PET-MAD began 18 scans and 40 guesses with the bonds half made, and refined the lowest, which it also tried at 24 other places. Another learned potential climbed from 32 copies of the lowest tops. DFT tried 4 of the lowest paths, and a lower one may exist. Moves between sites and conformers are taken to be faster than the step. One calculator jumped between all these structures, which is the likely cause of any warning on its trajectory's energy.", "known_errors": ["Against 15 barriers of small molecules on Ru, Rh, Ir and NiAl, derived from measurements (three are those of functionals that match molecular beams, one of them RPBE), the mean absolute error was 0.41 eV (46% of the mean size) in rev-vdW-DF2, 0.50 (55%) in r²SCAN+rVV10, 0.35 (39%) in optB88-vdW and 0.16 (18%) in RPBE. On average rev-vdW-DF2 put the 7 from the gas 0.56 eV (77%) too low, the 5 splittings on the surface 0.29 eV (31%) too low and the 3 recombinations 0.28 eV (22%) too high. In rev-vdW-DF2, 29 differences between them of over 0.2 eV (0.87 on average) were 58% off, and 86% had the right sign. So rev-vdW-DF2 missed our pass mark (0.2 eV and 25%, with differences under 50% off and 85% right in sign). RPBE met it. Trends between faces are barely tested. No measured case had a halogen, a precursor or a large ligand, or was on Mo or a silicide.", "A random 162 steps were searched again on PET-MAD alone, about three times as hard and from another seed. In rev-vdW-DF2 its top was over 0.1 eV lower (about 14% of a typical barrier) in 24, and that much higher in 11. Only 10 of the lower ones were converged saddles that lead to the products, and those were at most 0.5 eV lower.", "As a test of the program alone, VASP made r²SCAN+rVV10 single points on the same structures for 1099 steps of smaller fragments without spin. Its barriers differed from our DFT code's by a mean 0.004 eV (0.6% of their mean size), and by at most 0.03."], "outcome": "The top is a saddle that was converged on DFT's forces, with a negative curvature along its mode. DFT relaxations from its two sides gave the structures before and after it. Those could stop at 0.05 eV/Å, so either may be a shelf and no true minimum.", "top_above_the_reactants_eV": {"rev-vdW-DF2": 0.11, "r²SCAN+rVV10": 0.21, "optB88-vdW": 0.11, "RPBE": 0.24, "range": "0.13 eV, 78% of their mean size (0.10 eV without RPBE)"}, "top_above_the_free_molecule_eV": {"rev-vdW-DF2": -0.77, "r²SCAN+rVV10": -0.66, "optB88-vdW": -0.85, "RPBE": 0.36, "range": "1.21 eV, 183% of their mean size (0.19 eV without RPBE)", "signs": "differ, but only by RPBE's"}, "reaction_energy_eV": {"rev-vdW-DF2": -2.41, "r²SCAN+rVV10": -2.37, "optB88-vdW": -2.44, "RPBE": -2.09, "range": "0.35 eV, 15% of their mean size (0.07 eV without RPBE)", "signs": "agree"}, "rates": {"about": "By transition-state theory, at kT/h over the highest in free energy of the top and the two sides, with no tunnelling, diffusion or count of equivalent paths. Where two fragments meet, a constant is per site, and is to be multiplied by both coverages. The adsorbate's atoms vibrate harmonically on a rigid slab, with imaginary modes and those under 50 cm⁻¹ raised to that, which understates the entropy of what is loosely bound.", "°C": [200, 300, 400], "forward": {"rev-vdW-DF2_zero_point_change_to_the_top_eV": -0.02, "rev-vdW-DF2_prefactor_over_the_top_at_300_°C_per_s": "4.6e+12", "log10_rate_constant_per_s": {"rev-vdW-DF2": [11.7, 11.9, 12.0], "r²SCAN+rVV10": [10.7, 11.0, 11.3], "optB88-vdW": [11.6, 11.8, 12.0], "RPBE": [10.3, 10.7, 11.0], "range": [1.4, 1.2, 1.0], "range_without_RPBE": [1.0, 0.9, 0.7]}}, "backward": {"rev-vdW-DF2_zero_point_change_to_the_top_eV": 0.01, "rev-vdW-DF2_prefactor_over_the_top_at_300_°C_per_s": "2.5e+12", "log10_rate_constant_per_s": {"rev-vdW-DF2": [-14.5, -9.8, -6.5], "r²SCAN+rVV10": [-15.1, -10.3, -7.0], "optB88-vdW": [-14.8, -10.1, -6.7], "RPBE": [-12.5, -8.2, -5.1], "range": [2.6, 2.1, 1.9], "range_without_RPBE": [0.6, 0.5, 0.5]}}, "from_the_gas": {"about": "Of an ideal gas that is trapped at every collision, and then either leaves or takes this step, on 15 sites a nm².", "collisions_per_site_and_s_at_10_Pa": [4600.0, 4200.0, 3900.0], "log10_chance_per_collision": {"rev-vdW-DF2": [0.0, 0.0, 0.0], "r²SCAN+rVV10": [0.0, 0.0, -0.1], "optB88-vdW": [0.0, 0.0, 0.0], "RPBE": [-8.5, -7.7, -7.0], "range": [8.5, 7.7, 7.0], "range_without_RPBE": [0.0, 0.0, 0.1]}}}, "in_rev-vdW-DF2": {"apart": {"SiBr3Cl*": "Br to 1 Hf (×2)", "Br*": "Br to 1 Hf", "SiBr2Cl*": "Si to 1 Hf; Br to 1 Hf (×2)"}, "along_the_path": {"before": {"eV_against_the_top_on_the_structures_mesh": -0.1, "parting_Si2–Br3_Å": 2.3, "bonded": "Br to 1 Hf (×2)"}, "top": {"eV_against_the_top_on_the_structures_mesh": 0.0, "parting_Si2–Br3_Å": 2.36, "bonded": "Br to 1 Hf (×2)"}, "after": {"eV_against_the_top_on_the_structures_mesh": -1.52, "parting_Si2–Br3_Å": 3.32, "bonded": "Si to 1 Si; Br to 1 Hf (×3)"}}, "at_the_top": {"bonds_to_the_slab_Å": {"Br3–Hf(s)": [2.79], "Br4–Hf(s)": [2.98]}, "own_bonds_Å": {"Cl1–Si2": 2.07, "Si2–Br3": 2.36, "Si2–Br4": 2.33, "Si2–Br5": 2.27}, "bader_charge_e": -0.38, "bader_charges_e": {"Cl1": -0.71, "Si2": 2.09, "Br3": -0.57, "Br4": -0.58, "Br5": -0.6}, "work_function_eV": {"clean": 4.4, "with_it": 4.5}, "d_band_centre_of_the_bonded_atoms_when_clean_eV": 1.42, "largest_move_of_a_slab_atom_Å": 0.08, "wavenumbers_cm-1": "60i 21 31 35 47 54 71 90 111 128 135 155 360 402 496", "structure_Å": "Cl1 0.00 0.00 5.10; Si2 0.16 0.59 3.13; Br3 -2.09 0.41 2.42; Br4 1.39 -1.12 2.15; Br5 1.08 2.66 3.29; Hf(s) -1.93 0.32 -0.36; Hf(s) 1.10 -1.06 -0.82"}}, "notes": ["SiBr3Cl* is taken as it lands from the gas, with no full bond from its Si to the slab. A form with one may be much lower, and may be the one in which it lands on another face.", "In RPBE the reactant lies above the free molecule at this structure, so that method's rates here mean little."], "run_times": ["a search for a fragment's poses with the learned potential PET-MAD (53 atoms): 631 s on 16 vCPUs (Intel Xeon).", "a search for a step's saddles with the learned potential PET-MAD (53 atoms): 675 s on 16 vCPUs (AMD EPYC).", "rev-vdW-DF2 search for a saddle and its ends in our DFT code, with the learned potential PET-MAD choosing the steps, 2 runs (53 atoms): 906 to 1,176 s each on 16 vCPUs (Intel Xeon).", "rev-vdW-DF2 relaxation of a slab in our DFT code (48 atoms): 69 s on 16 vCPUs (Intel Xeon).", "rev-vdW-DF2 single point on a slab in our DFT code, with a search for lower electronic states, 3 runs (48 to 53 atoms): 46 to 297 s each on 16 vCPUs (AMD EPYC, Intel Xeon).", "r²SCAN+rVV10 single point on a slab in our DFT code, with a search for lower electronic states, 2 runs (48 to 53 atoms): 94 to 102 s each on 16 vCPUs (AMD EPYC).", "optB88-vdW single point on a slab in our DFT code, with a search for lower electronic states, 2 runs (48 to 53 atoms): 49 to 55 s each on 16 vCPUs (AMD EPYC, Intel Xeon).", "RPBE single point on a slab in our DFT code, with a search for lower electronic states, 2 runs (48 to 53 atoms): 27 to 33 s each on 16 vCPUs (AMD EPYC).", "searches for saddles and their ends with a learned potential, and not DFT (53 atoms): 18 s on one shared H100.", "rev-vdW-DF2 force constants of an adsorbate by finite differences in our DFT code (53 atoms): 346 s on 16 vCPUs (AMD EPYC)."]}